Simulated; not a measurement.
{"formula": "Sc5IrAu4", "space_group": "P4/mmm", "property": "orbital make-up of the electronic states", "method": {"name": "r²SCAN, with Löwdin's projections of the states", "program": "our DFT code", "known_error": "In our tests on 61 crystals, our DFT code and VASP agreed within 0.05 eV on a centre and 1 point on a share nine times in ten, but another choice of orbitals often changes a share by 10 to 60% of itself, and typically moves a centre by 0.1 eV, or by 0.3 for an early metal's d and 0.7 for a metal's p."}, "notes": ["Our DFT code projects the states on free atoms' orbitals, made orthogonal by Löwdin's method, and our own script averages over energy, so counts and shares are approximate.", "A shell's centre is the mean energy of the middle 80% of its filled states, over all its element's atoms, and its marks are the means around their 10% and 90% points. Its count includes its share of the bonds, so a formally empty shell has one too.", "Energies are from the Fermi level, and states are counted down to −12 eV, or −17 for Sc 3d. A shell may have gaps between its marks, so its centre is a mean and needn't be a level. Weight in a distant band can pull a mark far out, and the centre too.", "Densities of states are of both spins, and are converged to about 5%, except beside narrow peaks and in dips. Those at the Fermi level are averaged over about 0.1 eV, so beside a steep edge they take in its tail.", "The rest of the states lies in shells that aren't named, such as most elements' outer s, or in no orbital, as between the atoms. Most metals' empty p shells aren't projected on, so their neighbours' counts and shares take in part of that weight.", "The d shell of Sc is wide enough to take in part of the neighbours' states, so its weight in the filled states and at the Fermi level can be too high.", "These states are calculated without spin–orbit coupling, which would split Au 5d and Ir 5d."], "values": {"filled_shells": {"Sc 3d": {"electrons_per_atom": 1.8, "centre_eV": -2.62, "lower_mark_eV": -5.8, "upper_mark_eV": -0.3}, "Ir 5d": {"electrons_per_atom": 8.2, "centre_eV": -3.08, "lower_mark_eV": -4.4, "upper_mark_eV": -1.8}, "Au 5d": {"electrons_per_atom": 9.6, "centre_eV": -5.22, "lower_mark_eV": -6.0, "upper_mark_eV": -4.0}}, "states_at_the_fermi_level_per_eV_per_atom": 0.6, "mean_states_per_eV_per_atom_in_ranges_from_the_fermi_level": {"−1.5 to 0 eV": 0.49, "−0.3 to 0 eV": 0.61, "0 to 0.3 eV": 0.65, "0 to 1.5 eV": 1.03}, "shares_at_the_fermi_level_percent": {"Sc 3d": 55, "Ir 5d": 10, "Au 5d": 6, "the rest": 28}, "states_at_the_fermi_level_per_eV_per_atom_of_its_element": {"Sc 3d": 0.67, "Ir 5d": 0.63, "Au 5d": 0.095}}, "structure": {"cell": {"a": 3.32, "c": 17.054}, "sites": [["Sc", "1a", 0, 0, 0], ["Sc", "2g", 0, 0, 0.2042], ["Sc", "2g", 0, 0, 0.4085], ["Ir", "1d", 0.5, 0.5, 0.5], ["Au", "2h", 0.5, 0.5, 0.1005], ["Au", "2h", 0.5, 0.5, 0.3056]], "relaxed_in": "r²SCAN", "starting_structure": "a calculated one from the Alexandria database"}, "ground_state": {"method": "r²SCAN", "program": "our DFT code", "energy_above_hull_meV_per_atom": 15, "magnetic_order": "none"}, "notes_on_the_results": {"notes": ["Within 1.5 eV of the Fermi level the density of states, per eV and atom and averaged over about 0.1 eV, is highest (1.48) at the upper end of that range. Within 1.5 eV of the Fermi level it is lowest (0.26) at the lower end of that range."]}, "run_times": {"this_property": ["Our DFT code, r²SCAN single point with density of states (10 atoms, 363 k-points, 1,600-point k-mesh for the density of states): 20 s on 16 vCPUs (AMD EPYC)."]}}